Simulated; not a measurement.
{"formula": "Ag3PuF8", "space_group": "C2/m", "property": "relaxed structure and formation energy", "method": {"name": "r²SCAN", "program": "dft", "known_error": "On compounds of Pa to Cm in our tests, with or without rVV10, it missed over 50 measured formation enthalpies by 0.07 to 0.08 eV per atom and 147 volumes by 2.2% on average."}, "notes": ["A learned potential took the relaxation's first steps, and DFT finished it. No distortion of lower symmetry was looked for, except any that an order of spins or orbitals brings, so the crystal may be unstable against one.", "The values with spin–orbit coupling rest on a further run, with no atom moved and the spins started along c. All the others leave it out. With Pa to Cm we haven't tested the coupling's effect on the formation energy against measurement, and it can differ much between functionals and between programs.", "The hull is built from a list of measured and predicted phases of these elements, in the same method. Most of those were relaxed by a learned potential and then loosely by DFT, which in a few left the potential's cell as it was.", "In our tests the cohesive energies of 22 transition metals missed by 0.4 eV per atom on average, and a compound carries its elements' errors in proportion.", "In our tests the cohesive energies of Th to Cm missed by up to 1 eV per atom.", "The density takes Pu's mass number as 244.", "The states at the Fermi level are averaged over about 0.1 eV.", "A label such as Ag1 counts that element's sites, in the structure's order.", "The formation energy is relative to fcc Ag, distorted δ-Pu (not its usual form, antiferromagnetic in r²SCAN, unlike the real metal) and F₂ molecules.", "A partly filled 5f shell has several states in r²SCAN, and a calculation can end in one that is up to 0.1 eV per atom above the lowest, with another gap and another ranking of the magnetic orders. An order of the 5f electrons can distort a crystal far more here than it really does: in our tests it strained a cubic one by 3.5%.", "The moments on plutonium are the spins alone, without the orbital moment, which opposes the spin and is usually as large or larger. The real moments on plutonium, and their order, may be quite different, or they may vanish.", "Plutonium has no stable isotope, so this crystal is radioactive.", "Without a U, r²SCAN can turn an insulating oxide or halide with moments into a metal.", "r²SCAN can give a metal moments that are too large, or that the real one lacks, and can choose the wrong order."], "caution": "Some of these results are doubtful; see the notes after them.", "structure": {"cell": {"a": 7.93, "b": 7.852, "c": 6.624, "beta": 122.69}, "sites": [["Ag", "2a", 0, 0, 0], ["Ag", "4h", 0, 0.251, 0.5], ["Pu", "2b", 0, 0.5, 0], ["F", "4i", 0.1707, 0, 0.7429], ["F", "4i", 0.3753, 0, 0.2343], ["F", "8j", 0.0919, 0.2556, 0.2311]], "relaxed_in": "r²SCAN", "before_relaxation": {"source": "a guess, made by putting other elements into another crystal's structure, and relaxing or resizing it with learned potentials", "space_group": "I4/mmm", "cell": {"a": 5.563, "c": 11.084}, "sites": [["Ag", "2a", 0, 0, 0], ["Ag", "4d", 0, 0.5, 0.25], ["Pu", "2b", 0, 0, 0.5], ["F", "16m", 0.2313, 0.2313, 0.3835]]}}, "values": {"formation_energy_eV_per_atom": -2.345, "energy_above_hull_meV_per_atom": 21, "cohesive_energy_eV_per_atom": 3.92, "band_gap_eV": 0.0, "states_at_fermi_level_per_eV_per_atom": 0.64, "unenhanced_sommerfeld_coefficient_mJ_per_K2_per_mol_of_atoms": 1.5, "density_g_per_cm3": 6.89, "volume_Å3_per_atom": 14.46, "magnetic_order": "antiferromagnetic", "kind_of_order_is_decided_in_this_method": false, "net_moment_μB_per_formula_unit": 0.0, "formation_energy_with_spin_orbit_eV_per_atom": -2.357, "band_gap_with_spin_orbit_eV": 0.0, "states_at_fermi_level_with_spin_orbit_per_eV_per_atom": 0.67, "dimensions_of_bonding": 3, "is_polar": false, "nearest_neighbours_Å": {"Pu–F": 2.22, "Ag–F": 2.26}, "neighbours": {"Ag1": "8 F (4 at 2.39, 2 at 2.51 and 2 at 2.69 Å) [AgF₈ cube]", "Ag2": "8 F at 2.26 to 2.72 Å [distorted AgF₈ cube]", "Pu": "8 F (2 at 2.22, 2 at 2.25 and 4 at 2.31 Å) [PuF₈ cube]", "F1": "1 Pu at 2.22 Å and 3 Ag (2 at 2.44 and 1 at 2.69 Å)", "F2": "1 Pu at 2.25 Å and 3 Ag (2 at 2.45 and 1 at 2.51 Å)", "F3": "3 Ag (1 at 2.26, 1 at 2.39 and 1 at 2.72 Å) and 1 Pu at 2.31 Å"}, "shortest_distances_of_other_pairs_Å": {"Ag–Pu": 3.85, "Ag–Ag": 3.85}, "lowest_mixture_of_other_formulas": [{"formula": "Ag2PuF6", "space_group": "P-62m", "share_of_atoms": 0.75, "formation_energy_eV_per_atom": -2.712, "structure_is_from": "our own calculations"}, {"formula": "AgF2", "space_group": "Pbca", "share_of_atoms": 0.25, "formation_energy_eV_per_atom": -1.328, "structure_is_from": "the Materials Project"}], "energy_above_that_mixture_meV_per_atom": 21}, "notes_on_the_results": {"notes": ["The crystal's relaxation began in space group I4/mmm with 12 atoms in the primitive cell, and didn't keep that symmetry.", "Through its 8 F, each Ag shares edges with 8 Ag and 4 Pu. Through its 8 F, Pu shares edges with 12 Ag.", "Another structure of this formula, one built by analogy with a form of Na₃UF₈, in space group I4/mmm, lies 19 meV per atom above the crystal.", "The magnetic order is undecided, since the states that were compared may fill their orbitals differently.", "Against the structure on which the magnetic orders were first compared, the lowest one's relaxation strains the crystal by up to 5.3% and shifts atoms by up to 0.29 Å.", "The starting structure's symmetry leaves electrons in a partly filled degenerate level, so strains that split it were tried too, and led to this state.", "Spin–orbit coupling, which the search of orders leaves out, splits an f shell's levels by itself, so the real crystal may gain nothing by distorting.", "Its Fermi level lies about 0.2 eV below a gap of about 1.0 eV, with 2 holes between them for every 24 atoms. r²SCAN puts the filled 5f levels of plutonium too high and the empty ones too low, which can close a gap."]}, "run_times": {"relaxation_and_ground_state": ["The learned potential PET-OMat, first guess at the structure, which DFT may not use (12 atoms): 8 s on 4 vCPUs (AMD EPYC).", "r²SCAN single point, 17 runs (12 atoms, spin-polarised): from 24 s (75 k-points, light settings) to 1.9 min (128 k-points, light settings) on 4 vCPUs (Intel Xeon), summing to 16 min.", "r²SCAN single point, 7 runs (spin-polarised): from 25 s (24 atoms, 64 k-points, light settings) to 2.7 min (24 atoms, 280 k-points) on 16 vCPUs, summing to 7.6 min.", "r²SCAN relaxation, 7 runs (spin-polarised): from 54 s (12 atoms, 600 k-points, 2 steps) to 19 min (24 atoms, 128 k-points, 17 steps) on 16 vCPUs (Intel Xeon), summing to 39 min.", "r²SCAN single point with band energies (24 atoms, 280 k-points, bands at 220 k-points, spin-polarised): 6.0 min on 16 vCPUs (Intel Xeon).", "r²SCAN single point with density of states (24 atoms, 48 k-points, 384-point k-mesh for the density of states, spin-polarised): 3.1 min on 16 vCPUs (Intel Xeon).", "r²SCAN+SOC single point with density of states (24 atoms, 48 k-points, 384-point k-mesh for the density of states): 22 min on 16 vCPUs (Intel Xeon).", "Together these used 22 vCPU-hours."]}}